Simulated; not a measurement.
{"formula": "Ca3Ag8Bi", "space_group": "R3m", "property": "plasma frequency and Fermi velocity", "method": {"name": "r²SCAN", "program": "The DFT code and BoltzTraP2 26.3.1", "known_error": "In our tests on 28 metals, its plasma frequencies missed the measured ones by 13% in the median and were mostly too high, most of all in the magnets Fe and FeSn, at 1.7 and 2.6 times the measured."}, "notes": ["BoltzTraP2 interpolated the bands from 663 irreducible k-points. The sums over the Fermi surface are at 300 K, without spin–orbit coupling. The plasma frequency is Drude's, unscreened. All electrons are taken to have one mean free path λ, which isn't calculated. Correlations that make electrons heavier are left out."], "structure": {"cell": {"a": 5.655, "c": 28.267}, "sites": [["Ca", "3a", 0, 0, 0], ["Ca", "3a", 0, 0, 0.1287], ["Ca", "3a", 0, 0, 0.5135], ["Ag", "3a", 0, 0, 0.3193], ["Ag", "3a", 0, 0, 0.8184], ["Ag", "9b", 0.1652, 0.8348, 0.4039], ["Ag", "9b", 0.1684, 0.8316, 0.8996], ["Bi", "3a", 0, 0, 0.6335]], "relaxed_in": "r²SCAN", "starting_structure": "a calculated one from the Alexandria database"}, "values": {"plasma_frequency_eV": 2.99, "rms_fermi_velocity_1e5_m_per_s": 4.14, "resistivity_times_mean_free_path_1e-16_ohm_m2": 25.2, "lowest_plasma_frequency_eV": 2.61, "highest_plasma_frequency_eV": 3.16, "resistivity_times_mean_free_path_along_best_axis_1e-16_ohm_m2": 23.4, "resistivity_times_mean_free_path_along_worst_axis_1e-16_ohm_m2": 29.9}, "ground_state": {"method": "r²SCAN", "program": "dft", "energy_above_hull_meV_per_atom": 88, "magnetic_order": "none"}, "notes_on_the_results": {"notes": ["The plasma frequency is 3.16 eV in the ab plane and 2.61 along c, with a root mean square of 2.99. On their own k-mesh, these sums have 0.43 states per eV and atom at the Fermi level.", "The resistivity times λ is 23.4 × 10⁻¹⁶ Ω m² in the ab plane and 29.9 along c, with a harmonic mean of 25.2."]}, "run_times": {"this_property": ["r²SCAN single point with band energies (12 atoms, 196 k-points, bands at 35 k-points): 59 s on 4 vCPUs (Intel Xeon).", "r²SCAN single point with band energies, 6 runs (12 atoms, 196 k-points): from 13 s (bands at 98 k-points) to 73 s (bands at 663 k-points) on 16 vCPUs, summing to 5.2 min.", "BoltzTraP2, band interpolation and Boltzmann transport, 4 runs (12 atoms, 4 bands): from 3 s (35 irreducible k-points) to 6 s (663 irreducible k-points) on 4 vCPUs (AMD EPYC), summing to 17 s.", "Together these used 89 vCPU-minutes."]}}